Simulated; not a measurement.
{"formula": "Rb4BiPu3O12", "space_group": "P-1", "property": "Bader charges", "method": {"name": "r²SCAN+U (U = 1 eV on Pu), with Bader's analysis of the density", "program": "our DFT code", "known_error": "In our tests on over 100 crystals, our DFT code's and VASP's mean charges of an element differed by 0.01 e in the median, and by about 0.3 e at most, in perchlorates, where our DFT code's match a calculation with all the electrons."}, "notes": ["Sites are numbered by element in the order of the structure's list, and are given only where an element's atoms differ by 0.05 e or more.", "A Bader charge is not an oxidation state: in a salt it's usually smaller, and in an alloy it also counts how the atoms share the space.", "Our own script averages the atoms' charges, and gives any maximum of the density on a bond between two like atoms of a non-metal or metalloid to those atoms.", "The values leave out spin–orbit coupling.", "The remaining notes are on the crystal's structure and ground state.", "The ground state's band edges weren't searched for again with spin–orbit coupling, so its gap with that may be too wide. The ground state's two gaps alone don't show whether spin–orbit coupling has inverted the bands.", "With spin–orbit coupling a gap in r²SCAN+U is usually too narrow, unless the bands are inverted, so it needn't be nearer the real one than the gap without.", "r²SCAN+U can choose the wrong magnetic order, or give one to a crystal that really has none.", "With a U, an order of the f orbitals can distort a crystal far more than it really does."], "caution": "The crystal's structure or ground state is in some doubt; see the notes after the results.", "structure": {"cell": {"a": 7.57, "b": 7.577, "c": 12.402, "alpha": 90.03, "beta": 90.02, "gamma": 110.22}, "sites": [["Rb", "1a", 0, 0, 0], ["Rb", "1b", 0, 0, 0.5], ["Rb", "1e", 0.5, 0.5, 0], ["Rb", "1h", 0.5, 0.5, 0.5], ["Rb", "2i", 0.2464, 0.754, 0.2499], ["Rb", "2i", 0.2531, 0.7447, 0.7501], ["Bi", "2i", 0.265, 0.2335, 0.75], ["Pu", "1c", 0, 0.5, 0], ["Pu", "1d", 0.5, 0, 0], ["Pu", "1f", 0.5, 0, 0.5], ["Pu", "1g", 0, 0.5, 0.5], ["Pu", "2i", 0.2478, 0.2533, 0.2497], ["O", "2i", 0.0247, 0.0305, 0.25], ["O", "2i", 0.102, 0.3946, 0.6074], ["O", "2i", 0.106, 0.3914, 0.8966], ["O", "2i", 0.1188, 0.3801, 0.3803], ["O", "2i", 0.1207, 0.3787, 0.1199], ["O", "2i", 0.2703, 0.7676, 0.9994], ["O", "2i", 0.2715, 0.7684, 0.5009], ["O", "2i", 0.3763, 0.1214, 0.6262], ["O", "2i", 0.3764, 0.1209, 0.8733], ["O", "2i", 0.3823, 0.1192, 0.3829], ["O", "2i", 0.3839, 0.1191, 0.1156], ["O", "2i", 0.4707, 0.4762, 0.2494]], "relaxed_in": "r²SCAN+U (U = 1 eV on Pu)", "starting_structure": "a calculated one from the Alexandria database"}, "values": {"mean_charges_e": {"Rb": 0.86, "Bi": 1.97, "Pu": 2.64, "O": -1.11}, "charges_of_unlike_sites_e": {"Pu1": 2.67, "Pu2": 2.7, "Pu3": 2.69, "Pu4": 2.67, "Pu5": 2.56, "O1": -1.07, "O2": -0.99, "O3": -0.99, "O4": -1.16, "O5": -1.16, "O6": -1.09, "O7": -1.08, "O8": -1.22, "O9": -1.22, "O10": -1.13, "O11": -1.12, "O12": -1.07}, "mean_basin_volumes_Å3": {"Rb": 23.1, "Bi": 18.4, "Pu": 14.4, "O": 15.0}}, "ground_state": {"method": "r²SCAN+U", "program": "our DFT code", "energy_above_hull_meV_per_atom": 22, "magnetic_order": "ferrimagnetic"}, "notes_on_the_results": {"notes": ["The remaining notes are on the crystal's structure and ground state.", "The crystal's structure is within 0.1 Å of space group Cmcm.", "The crystal's relaxation began in space group Im-3m with 20 atoms in the primitive cell, and didn't keep that symmetry.", "The ground state's moments on plutonium are the spins alone, without the orbital moments that spin–orbit coupling brings. The real moments on plutonium, and their order, may be quite different, or they may vanish."]}, "run_times": {"this_property": ["Our DFT code, r²SCAN+U single point with Bader charges (40 atoms, 75 k-points, spin-polarised): 7.5 min on 16 vCPUs (Intel Xeon)."]}}